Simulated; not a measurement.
{"formula": "Sr6N3H2Cl", "space_group": "P-3m1", "property": "effective masses", "method": {"name": "r²SCAN without spin–orbit coupling or phonons, as the bare bands' conductivity masses, averaged over each edge's carriers at 300 K", "program": "The DFT code and BoltzTraP2 26.3.1", "known_error": "We have no test on bands as narrow as its holes', whose masses depend strongly on the functional, and whose real carriers often hop as small polarons, while in our tests the electrons' masses of 12 semiconductors were 8% off HSE06's."}, "notes": ["A carrier's mass is the harmonic mean over directions.", "The distance to the next band is the least at one k-point, among the states within 0.1 eV of the edge.", "Values are capped at 50 mₑ. A heavier mass is only rough, and the interpolation's noise can make it far too light.", "The remaining notes are on the crystal's structure and ground state.", "The gap in r²SCAN is typically 20 to 30% too narrow, by our tests."], "structure": {"cell": {"a": 3.835, "c": 19.656}, "sites": [["Sr", "2c", 0, 0, 0.2507], ["Sr", "2d", "1/3", "2/3", 0.0688], ["Sr", "2d", "1/3", "2/3", 0.6117], ["N", "1a", 0, 0, 0], ["N", "2d", "1/3", "2/3", 0.3197], ["H", "2d", "1/3", "2/3", 0.8402], ["Cl", "1b", 0, 0, 0.5]], "relaxed_in": "r²SCAN", "starting_structure": "a calculated one, made by putting other elements into a structure from the Materials Project or the Crystallography Open Database and relaxing it with the learned potential PET-OMat"}, "values": {"electron_mass_mₑ": 0.9, "electron_masses_by_direction_mₑ": {"in the ab plane": 0.77, "along c": 1.4}, "electron_density_of_states_mass_mₑ": 1.9, "effective_density_of_conduction_states_at_300_K_per_cm3": 6.4e+19, "conduction_bottom_at": "M", "distance_to_the_next_conduction_band_eV": 0.03, "hole_mass_mₑ": 17, "hole_masses_by_direction_mₑ": {"in the ab plane": 12, "along c": "over 50"}, "hole_density_of_states_mass_mₑ": 26, "effective_density_of_valence_states_at_300_K_per_cm3": 3.3e+21, "valence_top_at": "M", "distance_to_the_next_valence_band_eV": 0.0}, "ground_state": {"method": "r²SCAN", "program": "dft", "energy_above_hull_meV_per_atom": 2, "magnetic_order": "none"}, "notes_on_the_results": {"notes": ["Holes, whose edge lies at M: 11.5 mₑ in the ab plane and 170 along c, with a harmonic mean of 16.6. Their density-of-states mass, with all bands and valleys, is 25.6 mₑ. At the edge's own wavevector, the next band lies 0.03 eV lower. Among the states within 0.1 eV of the edge, that vertical distance falls to zero."]}, "run_times": {"this_property": ["r²SCAN single point with band energies, 2 runs (12 atoms, 36 k-points): 18 s (bands at 38 k-points) and 20 s (bands at 66 k-points) on 4 vCPUs (AMD EPYC).", "r²SCAN single point with band energies, 4 runs (12 atoms, 36 k-points): from 5 s (bands at 248 k-points) to 16 s (bands at 320 k-points) on 16 vCPUs (AMD EPYC), summing to 46 s.", "BoltzTraP2, band interpolation and Boltzmann transport (12 atoms, 12 bands, 496 irreducible k-points): 20 s on 4 vCPUs (Intel Xeon).", "Together these used 16 vCPU-minutes."]}}